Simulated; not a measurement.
{"formula": "Li3SrCrN3", "space_group": "R-3", "property": "Bader charges", "method": {"name": "r²SCAN, with Bader's analysis of the density", "program": "our DFT code", "known_error": "In our tests on over 100 crystals, our DFT code's and VASP's mean charges of an element differed by 0.01 e in the median, and by about 0.3 e at most, in perchlorates, where our DFT code's match a calculation with all the electrons."}, "notes": ["A Bader charge is not an oxidation state: in a salt it's usually smaller, and in an alloy it also counts how the atoms share the space.", "Our own script averages the atoms' charges, and gives any maximum of the density on a bond between two like atoms of a non-metal or metalloid to those atoms.", "The remaining notes are on the crystal's structure and ground state.", "r²SCAN can choose the wrong magnetic order, or give one to a crystal that really has none.", "r²SCAN puts the magnetic metals Cr, Fe and Co too low in energy beside many of their compounds, so this crystal's energy above the hull may be too high."], "caution": "The crystal's structure or ground state is in some doubt; see the notes after the results.", "values": {"mean_charges_e": {"Li": 0.86, "Sr": 1.46, "Cr": 1.26, "N": -1.77}, "mean_basin_volumes_Å3": {"Li": 3.1, "Sr": 16.8, "Cr": 10.6, "N": 18.5}}, "structure": {"cell": {"a": 5.805, "c": 18.98}, "sites": [["Li", "18f", 0.0245, 0.3912, 0.3692], ["Sr", "6c", 0, 0, 0.1626], ["Cr", "6c", 0, 0, 0.4362], ["N", "18f", 0.005, 0.2935, 0.5906]], "relaxed_in": "r²SCAN", "starting_structure": "a calculated one from the Open Quantum Materials Database"}, "ground_state": {"method": "r²SCAN", "program": "our DFT code", "energy_above_hull_meV_per_atom": 12, "magnetic_order": "antiferromagnetic"}, "notes_on_the_results": {"notes": ["The remaining notes are on the crystal's structure and ground state.", "Without a U, the gap in r²SCAN of a compound with moments on an open d shell can be several times too narrow."]}, "run_times": {"this_property": ["Our DFT code, r²SCAN single point with Bader charges (32 atoms, 128 k-points, spin-polarised): 2.2 min on 16 vCPUs (Intel Xeon)."]}}